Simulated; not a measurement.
{"material": "amorphous Hf₀.₆Ti₀.₄O₂ on monolayer MoSe₂", "family": "amorphous insulators on monolayer channels", "design": {"channel": "MoSe2", "host": "Hf", "guest": "Ti", "share": 0.4, "nitrogen": 0}, "what": "one periodic stack of amorphous Hf₀.₆Ti₀.₄O₂ and monolayer MoSe₂, with two interfaces", "formula": "Hf24Mo12Ti16H8O84Se24", "method": "A stack is periodic, with one perfect trigonal prismatic sheet of 12 formula units between the two faces of a film of the insulator. The film was melted and quenched alone by the learned potential PET-MAD, with every mass set to 25 u, and four hydrogens on each face, which extra anions balance (two H₂O in an oxide). Restraints kept it within 21 Å, the anions apart, and each hydrogen on an anion near its face. That potential, with D3's dispersion, laid the sheet on the film and set the stack's height. Then r²SCAN+rVV10 relaxed its atoms for up to about eight steps at Γ, and r²SCAN at one other k-point lined up the sheet and the film's middle by the potentials at their atoms. The insulator's edges are medians over 6 cells of the glass alone, which PET-MAD quenched and r²SCAN relaxed. They are from PBE0 with 1/ε∞ of exact exchange, in one snapshot of PET-MAD's zero-point and 300 K vibrations. The sheet is cut from the 2H crystal, as r²SCAN+rVV10 relaxes that. Its edges are the free sheet's in HSE06, each moved as spin–orbit coupling moves r²SCAN's. The code is our DFT code, but for the crystal, the spin–orbit shifts and the glass's ε∞, which are VASP's.", "check_against_measurements": {"summary": "This method failed its check, against 20 barriers for holes by photoemission on MoS₂ and WS₂ of one or more layers. A change of insulator was 1.31 eV off (root mean square), where 0.5 was allowed and predicting no change gives 1.28. The values were 1.0 eV off, and the worst, one each of TiO₂ and ZnO, 2.5 eV. Three changes of channel on silica were 0.95 eV off, against 0.57. Six conduction edges by internal photoemission were from 0.4 eV too low to 1.4 eV too high. These figures are from before hydrogen was tethered to the anions in the melt. The channel's gap, which the barrier for electrons subtracts, is unchecked, as are the density, the permittivity and the bonds.", "properties": {}}, "caveats": ["The barriers rest on the dipoles of the film's faces, which the potential and the assumed amount of hydrogen set, and the standard errors leave that out. The potential feels no long-range field, and nothing keeps a film unpolarised. So a stack's barriers are for the film's middle, between faces whose own can differ by 2 eV. An insulator that is grown on a sheet may meet it quite differently, and its screening of the sheet's gap isn't included.", "A stack has a gap if r²SCAN gives it over 0.3 eV at its one k-point. The others are averaged in, and the mean is unsound if they are the majority.", "By our own rule, a cell is partly crystallised if its cations' strongest Bragg peak is over half a perfect crystal's. Glassy ones have 0.15 to 0.4 of it, and some lie between.", "The hybrid's gaps of these glasses can miss those of real films by about 2 eV either way. Silica's is 9.9 eV against a measured 8.9 (Afanas'ev and Stesmans, 2000).", "The quick quench leaves defects in some films, such as molecules of water, or silicon with under four anions."], "this_stack": {"electron_barrier_ev": 1.118, "hole_barrier_ev": 2.416, "r2scan_gap_at_one_k_point_ev": 1.594}, "mean_of_all_stacks": {"electron_barrier_ev": 0.868, "hole_barrier_ev": 2.665, "percent_with_a_gap": 100.0}, "partly_crystallised": false, "strongest_bragg_peak_of_the_cations": 0.221, "closest_pair_across_without_hydrogen": {"atoms": "Se–O", "angstrom": 3.0}, "hydrogens_on_no_anion": 0, "oxygens_with_two_or_more_hydrogens": 0, "quench_ps": 13.8, "structure_from_learned_potential": {"lattice_angstrom": [[11.46, 0.0, 0.0], [-5.73, 9.924, 0.0], [0.0, 0.0, 24.463]], "sites_fractional": [["Mo", 0.1556, 0.6563, 0.0589], ["Se", 0.8221, 0.3217, 0.991], ["Se", 0.82, 0.3211, 0.1255], ["Mo", 0.3225, 0.9887, 0.0589], ["Se", 0.9891, 0.6559, 0.9911], ["Se", 0.989, 0.6548, 0.1268], ["Mo", 0.1547, 0.1542, 0.0591], ["Se", 0.8224, 0.8218, 0.992], ["Se", 0.8223, 0.8211, 0.1273], ["Mo", 0.3235, 0.4889, 0.0587], ["Se", 0.9861, 0.1527, 0.9926], ["Se", 0.9889, 0.1555, 0.127], ["Mo", 0.4887, 0.8215, 0.0592], ["Se", 0.1554, 0.4884, 0.9914], ["Se", 0.1576, 0.4899, 0.1255], ["Mo", 0.4906, 0.3217, 0.0592], ["Se", 0.1552, 0.9883, 0.9914], ["Se", 0.1559, 0.9888, 0.1269], ["Mo", 0.6558, 0.6547, 0.0594], ["Se", 0.324, 0.3214, 0.9923], ["Se", 0.3222, 0.3214, 0.126], ["Mo", 0.8211, 0.9873, 0.0601], ["Se", 0.4898, 0.6554, 0.9914], ["Se", 0.4888, 0.6548, 0.1268], ["Mo", 0.6544, 0.1545, 0.0586], ["Se", 0.3227, 0.8223, 0.9913], ["Se", 0.3222, 0.8223, 0.1267], ["Mo", 0.8224, 0.4889, 0.0588], ["Se", 0.4886, 0.1549, 0.9908], ["Se", 0.4888, 0.1547, 0.1267], ["Mo", 0.9891, 0.8214, 0.0594], ["Se", 0.6562, 0.489, 0.9912], ["Se", 0.6559, 0.4882, 0.127], ["Mo", 0.9879, 0.3213, 0.0588], ["Se", 0.6558, 0.9876, 0.9916], ["Se", 0.6542, 0.9886, 0.1269], ["Ti", 0.3296, 0.3558, 0.3245], ["O", 0.0672, 0.0001, 0.8273], ["O", 0.5776, 0.4691, 0.4515], ["O", 0.9325, 0.7603, 0.6056], ["O", 0.4281, 0.214, 0.4331], ["O", 0.2035, 0.963, 0.7169], ["O", 0.3633, 0.5161, 0.3568], ["O", 0.6814, 0.75, 0.7321], ["O", 0.117, 0.0959, 0.5048], ["O", 0.3518, 0.1694, 0.5281], ["O", 0.4304, 0.6465, 0.6765], ["O", 0.6164, 0.359, 0.822], ["O", 0.8988, 0.1628, 0.3274], ["O", 0.4832, 0.3584, 0.3461], ["O", 0.8476, 0.2281, 0.4488], ["Ti", 0.9593, 0.1675, 0.6017], ["O", 0.1284, 0.5267, 0.3242], ["O", 0.3019, 0.8288, 0.4849], ["Hf", 0.7833, 0.8077, 0.6526], ["O", 0.4976, 0.9979, 0.6309], ["Hf", 0.5409, 0.812, 0.7262], ["O", 0.1807, 0.7358, 0.3824], ["Ti", 0.0036, 0.3971, 0.4943], ["O", 0.0579, 0.2913, 0.5375], ["Hf", 0.9698, 0.5595, 0.3677], ["Hf", 0.3127, 0.674, 0.5158], ["Hf", 0.5943, 0.3919, 0.6354], ["O", 0.9087, 0.9864, 0.5983], ["O", 0.4242, 0.7554, 0.5849], ["Ti", 0.5108, 0.984, 0.3342], ["Ti", 0.5218, 0.3166, 0.5068], ["Hf", 0.9934, 0.8257, 0.7759], ["O", 0.1282, 0.2816, 0.8924], ["O", 0.9715, 0.3544, 0.2297], ["O", 0.796, 0.5734, 0.5144], ["Hf", 0.7788, 0.6418, 0.4456], ["O", 0.4099, 0.3707, 0.6702], ["O", 0.7843, 0.1391, 0.581], ["Hf", 0.2539, 0.147, 0.6771], ["Hf", 0.1039, 0.8161, 0.6586], ["O", 0.9424, 0.2106, 0.6678], ["Ti", 0.1486, 0.8051, 0.4537], ["O", 0.8771, 0.362, 0.3391], ["O", 0.95, 0.8839, 0.7014], ["O", 0.2023, 0.4204, 0.7917], ["O", 0.1559, 0.21, 0.6187], ["Ti", 0.447, 0.2037, 0.8103], ["O", 0.5209, 0.0348, 0.5314], ["O", 0.3508, 0.9852, 0.322], ["Hf", 0.1343, 0.2094, 0.8203], ["O", 0.666, 0.2746, 0.6773], ["O", 0.6684, 0.7905, 0.5781], ["O", 0.4188, 0.1646, 0.6347], ["O", 0.6175, 0.1868, 0.3601], ["O", 0.1695, 0.9912, 0.6092], ["O", 0.0624, 0.9843, 0.3114], ["Hf", 0.2513, 0.3131, 0.5526], ["O", 0.2352, 0.8122, 0.5992], ["Hf", 0.3644, 0.0113, 0.578], ["O", 0.7989, 0.4891, 0.6218], ["Hf", 0.7496, 0.911, 0.4401], ["Hf", 0.0187, 0.3221, 0.733], ["Ti", 0.2552, 0.1613, 0.4498], ["O", 0.9639, 0.1847, 0.7895], ["Ti", 0.5245, 0.1183, 0.6896], ["O", 0.1816, 0.472, 0.689], ["O", 0.0565, 0.7839, 0.5165], ["O", 0.6765, 0.9144, 0.663], ["O", 0.4765, 0.4198, 0.5632], ["O", 0.6914, 0.9783, 0.5005], ["Ti", 0.5954, 0.3268, 0.3916], ["O", 0.8173, 0.6934, 0.809], ["O", 0.6127, 0.2918, 0.5622], ["Hf", 0.1608, 0.8956, 0.3412], ["O", 0.4241, 0.7956, 0.3416], ["O", 0.6462, 0.712, 0.4165], ["O", 0.3716, 0.3786, 0.2521], ["Hf", 0.3403, 0.4538, 0.7229], ["Hf", 0.5034, 0.6104, 0.5899], ["O", 0.4058, 0.7587, 0.7862], ["Hf", 0.3199, 0.873, 0.777], ["O", 0.5847, 0.0128, 0.2676], ["O", 0.0208, 0.4946, 0.4325], ["Hf", 0.6198, 0.9405, 0.5845], ["O", 0.6528, 0.2935, 0.4617], ["O", 0.0426, 0.5941, 0.6391], ["O", 0.1903, 0.9663, 0.4215], ["O", 0.3071, 0.3516, 0.4693], ["O", 0.4039, 0.0347, 0.8282], ["Hf", 0.7047, 0.1904, 0.5146], ["O", 0.9267, 0.0229, 0.4022], ["O", 0.1373, 0.8002, 0.8084], ["Ti", 0.7851, 0.1885, 0.3778], ["Hf", 0.4527, 0.5416, 0.4354], ["O", 0.5242, 0.987, 0.7358], ["O", 0.1977, 0.2447, 0.7336], ["O", 0.2577, 0.7674, 0.7011], ["Hf", 0.9401, 0.5909, 0.564], ["O", 0.3045, 0.6092, 0.4367], ["O", 0.2107, 0.1994, 0.3793], ["O", 0.138, 0.2865, 0.3028], ["O", 0.0305, 0.7133, 0.3003], ["O", 0.9736, 0.6798, 0.7197], ["O", 0.8717, 0.3867, 0.5344], ["O", 0.1142, 0.5687, 0.5321], ["O", 0.4746, 0.6349, 0.5058], ["O", 0.7646, 0.4962, 0.3836], ["O", 0.6651, 0.9995, 0.382], ["O", 0.7056, 0.4986, 0.7174], ["O", 0.4251, 0.1808, 0.7352], ["Hf", 0.0007, 0.9207, 0.5452], ["O", 0.9111, 0.4099, 0.7391], ["Ti", 0.0141, 0.3465, 0.299], ["O", 0.3214, 0.2352, 0.8355], ["Ti", 0.8727, 0.5089, 0.6938], ["O", 0.9683, 0.7178, 0.4117], ["Ti", 0.6682, 0.5933, 0.7676], ["Hf", 0.2464, 0.6452, 0.6437], ["O", 0.6442, 0.6009, 0.6368], ["O", 0.8535, 0.837, 0.4846], ["O", 0.2891, 0.4996, 0.5783], ["O", 0.4885, 0.5231, 0.7775], ["Ti", 0.2836, 0.6427, 0.3648], ["Ti", 0.0363, 0.1096, 0.3462], ["H", 0.4597, 0.3959, 0.2415], ["H", 0.0294, 0.3682, 0.1987], ["H", 0.6644, 0.0081, 0.2595], ["H", 0.975, 0.7126, 0.2707], ["H", 0.6985, 0.3586, 0.8137], ["H", 0.2105, 0.3165, 0.913], ["H", 0.1383, 0.994, 0.8464], ["H", 0.2221, 0.493, 0.8166]]}, "structure_after_r2scan": {"lattice_angstrom": [[11.46, 0.0, 0.0], [-5.73, 9.924, 0.0], [0.0, 0.0, 24.463]], "sites_fractional": [["Mo", 0.1396, 0.6262, 0.0547], ["Se", 0.8056, 0.2902, 0.9863], ["Se", 0.8043, 0.2896, 0.122], ["Mo", 0.3064, 0.958, 0.0546], ["Se", 0.9727, 0.6245, 0.9865], ["Se", 0.9723, 0.6239, 0.1228], ["Mo", 0.1385, 0.1239, 0.0547], ["Se", 0.806, 0.791, 0.9869], ["Se", 0.8062, 0.7902, 0.123], ["Mo", 0.3076, 0.4575, 0.0546], ["Se", 0.9707, 0.1221, 0.987], ["Se", 0.9726, 0.1243, 0.1231], ["Mo", 0.4722, 0.7901, 0.0548], ["Se", 0.139, 0.4589, 0.9875], ["Se", 0.1408, 0.4584, 0.121], ["Mo", 0.4736, 0.2904, 0.0551], ["Se", 0.139, 0.9575, 0.9866], ["Se", 0.1394, 0.9576, 0.1226], ["Mo", 0.6395, 0.624, 0.0549], ["Se", 0.3078, 0.2898, 0.9877], ["Se", 0.306, 0.2902, 0.1226], ["Mo", 0.8059, 0.9569, 0.0554], ["Se", 0.4733, 0.6242, 0.9865], ["Se", 0.473, 0.6238, 0.1228], ["Mo", 0.6386, 0.1236, 0.0544], ["Se", 0.3064, 0.7914, 0.9865], ["Se", 0.3063, 0.7918, 0.1228], ["Mo", 0.8063, 0.4573, 0.0545], ["Se", 0.4728, 0.1243, 0.9865], ["Se", 0.4729, 0.1236, 0.1229], ["Mo", 0.9725, 0.7905, 0.0547], ["Se", 0.6395, 0.4574, 0.9868], ["Se", 0.6401, 0.4574, 0.1228], ["Mo", 0.9715, 0.2895, 0.0544], ["Se", 0.6395, 0.9566, 0.9869], ["Se", 0.6386, 0.9571, 0.1228], ["Ti", 0.3239, 0.3574, 0.3286], ["O", 0.0605, 0.0033, 0.8287], ["O", 0.584, 0.4793, 0.4591], ["O", 0.9362, 0.77, 0.6098], ["O", 0.4304, 0.221, 0.4357], ["O", 0.2247, 0.9771, 0.7151], ["O", 0.3506, 0.5245, 0.3534], ["O", 0.6891, 0.7505, 0.7329], ["O", 0.1179, 0.108, 0.5074], ["O", 0.3506, 0.1731, 0.5286], ["O", 0.4369, 0.6555, 0.6769], ["O", 0.619, 0.3988, 0.8194], ["O", 0.9003, 0.1737, 0.329], ["O", 0.4831, 0.4037, 0.365], ["O", 0.8442, 0.2332, 0.4491], ["Ti", 0.9664, 0.1784, 0.6019], ["O", 0.1269, 0.5419, 0.3209], ["O", 0.3133, 0.8435, 0.4911], ["Hf", 0.7897, 0.8101, 0.6558], ["O", 0.5057, 0.0064, 0.6288], ["Hf", 0.5528, 0.8165, 0.7285], ["O", 0.1857, 0.7499, 0.385], ["Ti", 0.0144, 0.4097, 0.4926], ["O", 0.0631, 0.3054, 0.5376], ["Hf", 0.975, 0.5643, 0.3718], ["Hf", 0.3278, 0.6806, 0.5143], ["Hf", 0.5994, 0.3978, 0.6361], ["O", 0.9133, 0.997, 0.601], ["O", 0.4374, 0.7673, 0.5829], ["Ti", 0.5148, 0.9948, 0.3345], ["Ti", 0.5208, 0.3234, 0.5084], ["Hf", 0.9936, 0.8282, 0.7783], ["O", 0.1307, 0.2861, 0.8908], ["O", 0.9706, 0.357, 0.2299], ["O", 0.7945, 0.5924, 0.5246], ["Hf", 0.7814, 0.6458, 0.4526], ["O", 0.4123, 0.3757, 0.67], ["O", 0.7932, 0.1499, 0.5788], ["Hf", 0.2603, 0.1564, 0.676], ["Hf", 0.1137, 0.8278, 0.6603], ["O", 0.944, 0.2217, 0.6671], ["Ti", 0.1565, 0.81, 0.46], ["O", 0.8758, 0.3714, 0.3402], ["O", 0.9617, 0.8958, 0.7046], ["O", 0.2052, 0.4262, 0.7911], ["O", 0.1611, 0.2219, 0.618], ["Ti", 0.4549, 0.2191, 0.8082], ["O", 0.5322, 0.0496, 0.5302], ["O", 0.3581, 0.0045, 0.3258], ["Hf", 0.1327, 0.2117, 0.8187], ["O", 0.6692, 0.2776, 0.677], ["O", 0.6789, 0.7963, 0.5804], ["O", 0.4238, 0.1706, 0.6335], ["O", 0.6191, 0.2018, 0.362], ["O", 0.1722, 1.0, 0.61], ["O", 0.0594, 0.9888, 0.3146], ["Hf", 0.2552, 0.3254, 0.5521], ["O", 0.2463, 0.8226, 0.6029], ["Hf", 0.371, 0.0158, 0.5764], ["O", 0.8069, 0.4931, 0.6232], ["Hf", 0.7524, 0.9148, 0.4398], ["Hf", 0.0233, 0.3301, 0.7327], ["Ti", 0.2553, 0.167, 0.4525], ["O", 0.9639, 0.1898, 0.7882], ["Ti", 0.5266, 0.1224, 0.6885], ["O", 0.1856, 0.4795, 0.688], ["O", 0.073, 0.804, 0.5242], ["O", 0.6827, 0.9195, 0.6645], ["O", 0.4742, 0.4218, 0.5647], ["O", 0.6931, 0.9716, 0.5017], ["Ti", 0.6003, 0.3413, 0.3958], ["O", 0.8202, 0.6917, 0.8107], ["O", 0.6192, 0.3036, 0.5627], ["Hf", 0.1702, 0.9125, 0.3452], ["O", 0.4227, 0.8064, 0.335], ["O", 0.6522, 0.7163, 0.415], ["O", 0.3738, 0.3359, 0.2608], ["Hf", 0.3435, 0.4608, 0.7218], ["Hf", 0.5123, 0.6181, 0.5888], ["O", 0.4159, 0.7696, 0.7878], ["Hf", 0.3297, 0.8829, 0.777], ["O", 0.5952, 0.0368, 0.2692], ["O", 0.0503, 0.4829, 0.4248], ["Hf", 0.6307, 0.948, 0.5852], ["O", 0.6585, 0.3087, 0.4627], ["O", 0.051, 0.6044, 0.6383], ["O", 0.1826, 0.9664, 0.4251], ["O", 0.3076, 0.3569, 0.4684], ["O", 0.4231, 0.0546, 0.8253], ["Hf", 0.7123, 0.2065, 0.5163], ["O", 0.9311, 0.0364, 0.4041], ["O", 0.1471, 0.8164, 0.8086], ["Ti", 0.7843, 0.1963, 0.3782], ["Hf", 0.4609, 0.547, 0.4287], ["O", 0.5271, 0.991, 0.7335], ["O", 0.1982, 0.2512, 0.7326], ["O", 0.2604, 0.7702, 0.7039], ["Hf", 0.9463, 0.6014, 0.5655], ["O", 0.3405, 0.647, 0.4331], ["O", 0.2148, 0.2009, 0.379], ["O", 0.1389, 0.2983, 0.3063], ["O", 0.0183, 0.7246, 0.313], ["O", 0.9836, 0.6901, 0.7205], ["O", 0.88, 0.4068, 0.5305], ["O", 0.1237, 0.5853, 0.5245], ["O", 0.4811, 0.6308, 0.5047], ["O", 0.7669, 0.5081, 0.3857], ["O", 0.6621, 0.0063, 0.3832], ["O", 0.713, 0.5062, 0.7167], ["O", 0.4355, 0.1994, 0.7342], ["Hf", 0.0055, 0.931, 0.5483], ["O", 0.9182, 0.4196, 0.7396], ["Ti", 0.0129, 0.3581, 0.2997], ["O", 0.3205, 0.236, 0.8321], ["Ti", 0.8837, 0.5206, 0.6938], ["O", 0.9726, 0.6822, 0.4343], ["Ti", 0.6678, 0.5809, 0.7723], ["Hf", 0.2561, 0.6562, 0.6444], ["O", 0.6479, 0.6026, 0.6368], ["O", 0.8635, 0.8464, 0.4831], ["O", 0.2942, 0.5149, 0.5775], ["O", 0.4899, 0.5317, 0.7762], ["Ti", 0.2867, 0.6548, 0.3625], ["Ti", 0.0367, 0.1178, 0.3467], ["H", 0.4624, 0.3509, 0.2524], ["H", 0.0366, 0.3946, 0.2004], ["H", 0.6343, 0.9918, 0.2496], ["H", 0.954, 0.7256, 0.2878], ["H", 0.7036, 0.4038, 0.8283], ["H", 0.2171, 0.3461, 0.9069], ["H", 0.1267, 0.9968, 0.8514], ["H", 0.2249, 0.4985, 0.8163]]}, "definitions": "The barrier for holes is the channel's valence edge less the insulator's, and that for electrons is the insulator's conduction edge less the channel's. By our own rule, the glass's valence edge passes over one filled level for every 20 anions, which in oxides usually puts it 0.2 to 0.7 eV under the highest, and with nitrogen can put it further. Its conduction edge passes over up to as many empty levels that are spread over fewer than ten atoms.", "run_times": ["r²SCAN and HSE06 on the channel in our DFT code, 2 runs (3 to 12 atoms): 10 to 58 s each on 16 vCPUs (AMD EPYC).", "melt, quench and vibrations of the glass with PET-MAD, 6 runs (105 atoms): 1,919 to 3,175 s each on 4 vCPUs (AMD EPYC).", "r²SCAN relaxation of the glass in our DFT code, 6 runs (105 atoms): 136 to 359 s each on 16 vCPUs (AMD EPYC).", "levels of the glass in our DFT code, once with HSE06 and twice with dielectric-dependent PBE0, 6 runs (105 atoms): 445 to 846 s each on 16 vCPUs (AMD EPYC, Intel Xeon).", "melt and quench of the film with PET-MAD, 16 runs (132 atoms): 1,866 to 3,560 s each on 4 vCPUs (AMD EPYC).", "relaxation of the sheet on the film with PET-MAD and D3, 16 runs (168 atoms): 516 to 724 s each on 4 vCPUs (AMD EPYC).", "r²SCAN+rVV10 relaxation of the stack in our DFT code, 16 runs (168 atoms): 108 to 250 s each on 16 vCPUs (AMD EPYC, Intel Xeon)."]}